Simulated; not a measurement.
{"formula": "Ga2O3", "space_group": "Pna2_1", "property": "lattice thermal conductivity", "of": {"temperature_K": 300}, "method": {"name": "the phonons' Boltzmann equation with three-phonon, four-phonon and isotope scattering, and wave-like tunnelling between branches, on forces from r²SCAN", "program": "The DFT code, phono3py 4.13 and FourPhonon 1.3, with our own scripts for the force constants", "known_error": "In our test of r²SCAN near 300 K on 44 crystals that are bonded in three dimensions, it lay typically 13% above single crystals' measured values and 50% above polycrystals', and one in ten was off by a factor of 2."}, "notes": ["The conductivity is a mean over directions, for the perfect lattice as it is at 0 K, whether or not that survives to this temperature.", "The force constants were fitted to the forces in 70 randomly displaced supercells, with Born charges found by perturbation theory with r²SCAN.", "The strongest bonds set the cubic forces' share, which says little of a loosely held atom.", "The carriers' medians are weighted by the heat that each mode carries, and that of the free path needn't be the product of the other two. These medians follow whichever modes still carry the heat, so more scattering can raise them.", "Branches are counted from the lowest at each wavevector.", "The phonons' mesh has 105 wavevectors, and a listed mode's share of the heat is that of all its equivalent wavevectors together. The modes nearest Γ also stand for the longer waves that the mesh misses, so their shares, and those of the lowest frequencies, depend on the mesh. The four-phonon rates are sampled at random, so the lifetime and share of a mode that is scattered mostly that way can be far off.", "Tunnelling between branches is in the conductivity, and is left out of the shares of the heat and of the medians.", "An element's sites are numbered in the order in which the structure lists them.", "Wavevectors q are in the reciprocal axes of the conventional cell.", "The remaining notes are on the crystal's structure and ground state.", "The gap in r²SCAN is typically 20 to 30% too narrow, by our tests."], "caution": "The crystal's structure or ground state is in some doubt; see the notes after the results.", "values": {"conductivity_W_per_m_K": 2.9, "conductivity_by_axis_W_per_m_K": {"a": 3.5, "b": 3.1, "c": 2.2}, "isotopically_pure_conductivity_W_per_m_K": 2.9, "conductivity_in_100_nm_grains_W_per_m_K": 2.4, "conductivity_by_axis_within_one_100_nm_grain_W_per_m_K": {"a": 2.9, "b": 2.4, "c": 1.9}, "frequency_below_which_heat_is_carried_in_100_nm_grains_cm-1": {"50%": 67, "90%": 257}, "percent_of_heat_by_the_lowest_three_branches_in_100_nm_grains": 58, "lattice_thermal_diffusivity_mm2_per_s": 0.97, "isochoric_heat_capacity_MJ_per_m3_K": 3.01, "heat_carriers": {"median_free_path_nm": 26, "median_speed_km_per_s": 3.2, "median_lifetime_ps": 7.0, "percent_of_heat_capacity_that_carries_half_the_heat": 0.34}, "frequency_below_which_heat_is_carried_cm-1": {"50%": 55, "90%": 218}, "percent_of_heat_by_frequency_cm-1": {"0 to 50": 35, "50 to 100": 37, "100 to 150": 8, "150 to 200": 8, "200 to 250": 5, "250 to 300": 3, "over 300": 5}, "percent_of_heat_by_branch": {"1": 24, "2": 34, "3": 10, "4": 2, "5": 2, "6": 1, "7 to 120": 27}, "modes_that_carry_the_most_heat": [{"branch": 2, "at": "q = (0, 1/5, 0)", "equivalent_wavevectors": 2, "frequency_cm-1": 31, "speed_km_per_s": 4.0, "lifetime_ps": 42, "percent_of_heat": 8.0}, {"branch": 2, "at": "q = (1/7, 0, 0)", "equivalent_wavevectors": 2, "frequency_cm-1": 38, "speed_km_per_s": 3.9, "lifetime_ps": 30, "percent_of_heat": 7.6}, {"branch": 2, "at": "q = (0, 1/5, 1/3)", "equivalent_wavevectors": 4, "frequency_cm-1": 51, "speed_km_per_s": 3.3, "lifetime_ps": 16, "percent_of_heat": 6.0}, {"branch": 3, "at": "q = (0, 1/5, 0)", "equivalent_wavevectors": 2, "frequency_cm-1": 53, "speed_km_per_s": 6.6, "lifetime_ps": 9.9, "percent_of_heat": 5.2}, {"branch": 1, "at": "q = (1/7, 1/5, 0)", "equivalent_wavevectors": 4, "frequency_cm-1": 40, "speed_km_per_s": 3.2, "lifetime_ps": 12, "percent_of_heat": 3.4}, {"branch": 3, "at": "q = (1/7, 0, 0)", "equivalent_wavevectors": 2, "frequency_cm-1": 69, "speed_km_per_s": 6.7, "lifetime_ps": 4.5, "percent_of_heat": 3.3}, {"branch": 2, "at": "q = (0, 0, 1/3)", "equivalent_wavevectors": 2, "frequency_cm-1": 42, "speed_km_per_s": 3.3, "lifetime_ps": 13, "percent_of_heat": 3.2}, {"branch": 1, "at": "q = (0, 1/5, 0)", "equivalent_wavevectors": 2, "frequency_cm-1": 27, "speed_km_per_s": 3.4, "lifetime_ps": 22, "percent_of_heat": 3.2}], "heat_capacity_weighted_anharmonic_linewidth_percent_of_frequency": 3.2, "that_linewidth_without_four_phonon_scattering_percent": 1.9, "cubic_forces_at_classical_thermal_displacements_percent_of_harmonic": 14, "four_phonon_percent_of_heat_carrying_phonons_scattering": 21, "tunnelling_percent_of_conductivity": 28}, "measured": ["Measured on Ga2O3 (Pna21): thermal conductivity 3.2 W/(m K) (film, 320 nm, 295 K, time-domain thermoreflectance).", "Measured on Ga2O3 (Pna21): thermal conductivity 2.26 W/(m K) (film, 689 nm, along c, 293 K, frequency-domain thermoreflectance)."], "structure": {"cell": {"a": 5.043, "b": 8.671, "c": 9.285}, "sites": [["Ga", "4a", 0.1788, 0.0319, 0], ["Ga", "4a", 0.1785, 0.3483, 0.2023], ["Ga", "4a", 0.1875, 0.6617, 0.013], ["Ga", "4a", 0.1922, 0.3493, 0.7907], ["O", "4a", 0.021, 0.1675, 0.1422], ["O", "4a", 0.0221, 0.4881, 0.637], ["O", "4a", 0.0272, 0.8247, 0.1306], ["O", "4a", 0.1509, 0.0019, 0.4075], ["O", "4a", 0.1508, 0.6708, 0.375], ["O", "4a", 0.1536, 0.3409, 0.4018]], "relaxed_in": "r²SCAN", "starting_structure": "a calculated one from the Materials Cloud three-dimensional crystals database, as copied in the data set Massive Atomic Diversity"}, "ground_state": {"method": "r²SCAN", "program": "dft", "energy_above_hull_meV_per_atom": 16, "magnetic_order": "none"}, "notes_on_the_results": {"notes": ["The conductivity would be 37% higher without four-phonon scattering, and unchanged in the relaxation-time approximation.", "Our own correction for the longest sound waves, which phono3py's mesh samples poorly, gives 14% of the conductivity.", "The grains' walls are taken to scatter every phonon. The conductivity in grains includes 0.83 W/(m K) of tunnelling, which was calculated again with the walls' scattering added to the modes' widths. The values by axis within one grain include tunnelling.", "Tunnelling isn't calculated again for the mean values without four-phonon scattering and with one isotope of each element, but is held at 0.83 W/(m K).", "By the fitted force constants, the lowest optical mode at Γ is 79 cm⁻¹, moving the atoms mostly along a, with 73% of its kinetic energy on Ga (22% on Ga1 and 19% on Ga3) and 27% on O; and the lowest mode of the waves that double the cell, at q = (0, 0, 1/2), is 51 cm⁻¹, moving the atoms mostly along a, with 75% of its kinetic energy on Ga (20% on Ga1 and 19% on Ga2) and 25% on O. A mode can be low because its atoms are heavy, so these shares needn't show which atom is held most loosely.", "A separate calculation of its harmonic spectrum, by frozen waves, found no imaginary mode at its own wavevectors.", "The remaining notes are on the crystal's structure and ground state.", "The crystal lies 16 meV per atom above another structure of this formula, a measured one (COD 2004987) in space group C2/m."]}, "run_times": {"this_property": ["Drawing of randomly displaced supercells: 7 s on 4 vCPUs (AMD EPYC).", "r²SCAN single point, 74 runs: from 12 s (200 atoms, 1 k-point) to 57 s (200 atoms, 6 k-points) on 16 vCPUs (AMD EPYC), summing to 32 min.", "r²SCAN DFPT permittivity and Born charges with their ground state (40 atoms, 24 k-points, further k-points of its own for the field's response): 74 s on 16 vCPUs (AMD EPYC).", "phono3py and FourPhonon, phonon Boltzmann transport with three-phonon scattering and randomly sampled four-phonon processes, after a fit of force constants to given forces (40 atoms, 105 three-phonon q-points): 13 min on 16 vCPUs (Intel Xeon).", "Together these used 12 vCPU-hours."]}}